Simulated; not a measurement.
{"formula": "V3Si", "space_group": "I-42m", "property": "orbital make-up of the electronic states", "method": {"name": "r²SCAN, with Löwdin's projections of the states", "program": "our DFT code", "known_error": "In our tests on 61 crystals, our DFT code and VASP agreed within 0.05 eV on a centre and 1 point on a share nine times in ten, but another choice of orbitals often changes a share by 10 to 60% of itself, and typically moves a centre by 0.1 eV, or by 0.3 for an early metal's d and 0.7 for a metal's p."}, "notes": ["Our DFT code projects the states on free atoms' orbitals, made orthogonal by Löwdin's method, and our own script averages over energy, so counts and shares are approximate.", "A shell's centre is the mean energy of the middle 80% of its filled states, over all its element's atoms, and its marks are the means around their 10% and 90% points. Its count includes its share of the bonds, so a formally empty shell has one too.", "Energies are from the Fermi level, and states are counted down to −17 eV. A shell may have gaps between its marks, so its centre is a mean and needn't be a level. Weight in a distant band can pull a mark far out, and the centre too.", "Densities of states are of both spins, and are converged to about 5%, except beside narrow peaks and in dips. Those at the Fermi level are averaged over about 0.1 eV, so beside a steep edge they take in its tail.", "The rest of the states lies in shells that aren't named, such as most elements' outer s, or in no orbital, as between the atoms. Most metals' empty p shells aren't projected on, so their neighbours' counts and shares take in part of that weight."], "caution": "The crystal's structure or ground state is in some doubt; see the notes after the results.", "structure": {"cell": {"a": 9.358, "c": 4.827}, "sites": [["V", "8f", 0.3508, 0, 0], ["V", "8i", 0.0832, 0.0832, 0.2297], ["V", "8i", 0.2159, 0.2159, 0.7697], ["Si", "8g", 0.288, 0, 0.5]], "relaxed_in": "r²SCAN", "starting_structure": "a calculated one from the Alexandria database"}, "values": {"filled_shells": {"V 3d": {"electrons_per_atom": 4.0, "centre_eV": -1.59, "lower_mark_eV": -3.8, "upper_mark_eV": -0.3}, "Si 3p": {"electrons_per_atom": 3.2, "centre_eV": -3.44, "lower_mark_eV": -5.2, "upper_mark_eV": -1.6}}, "states_at_the_fermi_level_per_eV_per_atom": 0.52, "mean_states_per_eV_per_atom_in_ranges_from_the_fermi_level": {"−1.5 to 0 eV": 1.18, "−0.3 to 0 eV": 1.02, "0 to 0.3 eV": 0.58, "0 to 1.5 eV": 0.84}, "shares_at_the_fermi_level_percent": {"V 3d": 89, "Si 3p": 3, "the rest": 9}, "states_at_the_fermi_level_per_eV_per_atom_of_its_element": {"V 3d": 0.62, "Si 3p": 0.055}}, "ground_state": {"method": "r²SCAN", "program": "our DFT code", "energy_above_hull_meV_per_atom": 115, "magnetic_order": "antiferromagnetic", "kind_of_order_is_decided_in_this_method": false}, "notes_on_the_results": {"notes": ["Within 1.5 eV of the Fermi level the density of states, per eV and atom and averaged over about 0.1 eV, is highest (1.54) at −1.40 eV. It stays above half of that from −1.78 to −0.08 eV, which reaches beyond those 1.5 eV. Within 1.5 eV of the Fermi level it is lowest (0.48) at +0.05 eV.", "The remaining notes are on the crystal's structure and ground state.", "The crystal lies 115 meV per atom above another structure of this formula, a measured one (COD 2300555) in space group Pm-3n.", "The magnetic order is undecided, since the lowest states are too close to rank with confidence. DFT often gives a metal weak moments that the real one lacks, so this one's may not be real."]}, "run_times": {"this_property": ["Our DFT code, r²SCAN single point with density of states (32 atoms, 128 k-points, 686-point k-mesh for the density of states, spin-polarised): 3.6 min on 16 vCPUs (AMD EPYC)."]}}